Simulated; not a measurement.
{"formula": "Tl2NpF6", "space_group": "Cmcm", "property": "electric field gradients and quadrupole couplings", "method": {"name": "r²SCAN+U (U = 1 eV on Np)", "program": "dft", "known_error": "In our tests on 74 crystals, none a known magnet or with a U, 83 quadrupole couplings lay typically 10% from the measured ones, but small ones can be far off, and in four salts with nearly degenerate d orbitals Fe's Mössbauer splittings were mostly 1.6 to 3 times too large."}, "notes": ["The gradients are for atoms at rest. Vzz is the tensor's principal value of largest size. A site's number counts its element's sites in the structure's order.", "Spin–orbit coupling is left out, which can move the gradients at and beside Tl and Np. In our tests it moved some heavy elements' by next to nothing, and Bi's in Bi₂Se₃ by over half.", "We haven't compared a gradient at Tl with measurement, so the known error doesn't cover it.", "The gradients are those of the magnetic state, whose order, uneven filling of the orbitals or slight distortion can give a site a gradient or an asymmetry that the structure's symmetry forbids. Where it makes a site's atoms differ, the largest is given.", "The remaining notes are on the crystal's structure and ground state.", "The ground state's moments on neptunium are the spins alone, without the orbital moments that spin–orbit coupling brings. The real moments on neptunium, and their order, may be quite different, or they may vanish.", "With spin–orbit coupling a gap in r²SCAN+U is usually too narrow, so it needn't be nearer the real one than the gap without.", "r²SCAN+U can choose the wrong magnetic order, or give one to a crystal that really has none."], "caution": "Some of these results are doubtful; see the notes after them.", "values": {"sites": {"Tl": {"Vzz_1e21_V_per_m2": -2.11, "asymmetry": 0.58}, "Np": {"Vzz_1e21_V_per_m2": null}, "F1": {"Vzz_1e21_V_per_m2": -3.31, "asymmetry": 1.0}, "F2": {"Vzz_1e21_V_per_m2": 2.5, "asymmetry": 0.36, "Vzz_axis": "towards a neighbouring Np"}, "F3": {"Vzz_1e21_V_per_m2": -2.75, "asymmetry": 0.73, "Vzz_axis": "at 87° to its shortest bond (to Np)"}}}, "structure": {"cell": {"a": 6.996, "b": 11.983, "c": 7.488}, "sites": [["Tl", "8f", 0, 0.1542, 0.0033], ["Np", "4c", 0, 0.447, 0.25], ["F", "8f", 0, 0.3974, 0.5415], ["F", "8g", 0.1932, 0.2991, 0.25], ["F", "8g", 0.2087, 0.02, 0.25]], "relaxed_in": "r²SCAN+U (U = 1 eV on Np)", "starting_structure": "a calculated one from the Materials Project"}, "ground_state": {"method": "r²SCAN+U", "program": "dft", "energy_above_hull_meV_per_atom": 0, "magnetic_order": "ferromagnetic", "kind_of_order_is_decided_in_this_method": false}, "notes_on_the_results": {"notes": ["In 10²¹ V/m², Vzz comes out as +19.1 (asymmetry 0.84) at Np. That isn't given as a value, since the f shell may be partly filled, and this calculation can't be relied on for which of its orbitals are filled.", "By Löwdin's projections, F1's p orbital along the axis of Vzz holds 1.89 electrons, and the two across it 1.83 each on average; F2's p orbital along the axis of Vzz holds 1.82 electrons, and the two across it 1.87 each on average; F3's p orbital along the axis of Vzz holds 1.88 electrons, and the two across it 1.84 each on average. These counts move charge from anions to cations, so they compare only between sites with like neighbours, and to about 0.03 electron. In our tests an imbalance of under 0.2 electron followed the gradient poorly.", "Where the asymmetry is near 1, Vzz's sign and axis say little.", "The remaining notes are on the crystal's structure and ground state.", "The magnetic order is undecided, since the lowest states are too close to rank with confidence.", "The electrons with a U may settle in several states, and this is the lowest that a search found in this cell."]}, "run_times": {"this_property": ["r²SCAN+U single point with electric field gradients (18 atoms, 180 k-points, spin-polarised): 30 s on 16 vCPUs (Intel Xeon).", "r²SCAN+U single point (18 atoms, 180 k-points, spin-polarised): 56 s on 16 vCPUs (Intel Xeon).", "Together these used 23 vCPU-minutes."]}}